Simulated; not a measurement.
{"formula": "Cu5SnO4(BO3)2", "space_group": "P2_1/c", "property": "band gap", "method": {"name": "HSE06, without phonons or spin–orbit coupling, but for the values that name the coupling", "program": "dft", "known_error": "In our tests on nine magnetic oxides of copper, HSE06's gap was always wider than the measured one, by 1.4 eV on average."}, "notes": ["Whether the gap is direct is left open, since the calculated cell is nearly 2 copies of a smaller one, whose bands it folds together.", "Excitations within a partly filled d shell can absorb light far below this gap.", "That is with the moments along c, and is only an estimate, since a magnet's band edges may be other states in the two methods.", "The remaining notes are on the crystal's structure and ground state.", "r²SCAN can choose the wrong magnetic order, or give one to a crystal that really has none."], "values": {"band_gap_eV": 3.4, "gap_type": null, "least_direct_gap_eV": null, "band_gap_with_spin_orbit_eV": 3.39, "sizes_of_the_largest_moments_within_atomic_spheres_μB": {"Cu": 0.76}}, "structure": {"cell": {"a": 6.397, "b": 9.599, "c": 12.184, "beta": 94.2}, "sites": [["Cu", "2a", 0, 0, 0], ["Cu", "2b", 0.5, 0, 0], ["Cu", "4e", 0.0243, 0.0001, 0.2792], ["Cu", "4e", 0.2028, 0.7339, 0.6233], ["Cu", "4e", 0.2596, 0.5188, 0.9994], ["Cu", "4e", 0.4644, 0.5236, 0.225], ["Sn", "4e", 0.2906, 0.2352, 0.8762], ["B", "4e", 0.1804, 0.7247, 0.3675], ["B", "4e", 0.3188, 0.2477, 0.1287], ["O", "4e", 0.0255, 0.105, 0.8552], ["O", "4e", 0.0948, 0.1092, 0.4111], ["O", "4e", 0.1607, 0.6581, 0.2668], ["O", "4e", 0.1757, 0.6535, 0.4656], ["O", "4e", 0.2124, 0.6336, 0.8673], ["O", "4e", 0.2946, 0.1111, 0.628], ["O", "4e", 0.3268, 0.1745, 0.2259], ["O", "4e", 0.3287, 0.1674, 0.036], ["O", "4e", 0.4311, 0.6396, 0.0955], ["O", "4e", 0.5047, 0.5792, 0.6442]], "relaxed_in": "r²SCAN", "starting_structure": "a calculated one from the Open Quantum Materials Database"}, "ground_state": {"method": "r²SCAN", "program": "dft", "energy_above_hull_meV_per_atom": 43, "band_gap_eV": 0.96, "band_gap_with_spin_orbit_eV": 0.95, "magnetic_order": "ferrimagnetic"}, "notes_on_the_results": {"notes": ["The gap with spin–orbit coupling is HSE06's, less the 0.01 eV that the coupling takes from the gap in r²SCAN on this structure."]}, "run_times": {"this_property": ["HSE06 single point with band energies (72 atoms, 6 k-points, bands at 3 k-points, spin-polarised): 1.8 min on 32 vCPUs (AMD EPYC)."]}}